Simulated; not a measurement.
{"guest": "Pd", "face": "NbSi₂(10-12)", "about": "Pd in place of Nb, from the face inwards. That bears on whether it gathers at the face of a growing film of NbSi2, or is buried in it. The face was cut from the crystal with a = 4.81, c = 6.61 Å, with Si outermost.", "method": "Plane-wave PAW DFT in VASP 6.6.1, with its usual datasets at 450 eV. rev-vdW-DF2 made the structures, from the proposals of the learned potential PET-MAD. RPBE, BEEF-vdW and r²SCAN+rVV10 are single points on those, with all lengths scaled to each one's own lattice. The face is an ideal one, in a small cell with no other defect, and energies are electronic unless they say otherwise. The slab is Nb24Si52, 10.2 Å thick with its lowest 24 atoms held, in a cell of 1.02 nm² by 23.9 Å. Its k-mesh is 2×2 shifted for structures and 4×3 shifted for energies, which are extrapolated from a Gaussian smearing of 0.2 eV, and have a dipole correction. The slab's runs have no spin, and each state was tested for a magnet from one start in rev-vdW-DF2. As the clean slab relaxed, an atom moved by 0.39 Å from the ideal cut. Against rev-vdW-DF2's, lengths are +0.5% in RPBE, +0.0% in BEEF-vdW, -0.4% in r²SCAN+rVV10. The guest is counted from solid Pd, and the atom that it replaces from solid Nb, which needn't be in equilibrium with this compound.", "search": "One Nb atom was replaced in each of 4 of its planes. At each site, PET-MAD relaxed 32 starts up to 1.5 Å off the site, and DFT the lowest one or two that stayed within 2.4 Å of it and left the other atoms on theirs. Any structure in which whole planes of the film had slid was set aside, even if lower, since these values are for the unfaulted film. The guest may be lower between the atoms, on top of the face, or where a neighbour has filled the site, none of which is sought here, and nor is any barrier.", "known_errors": ["Our check against measurements, mostly quoted ones, had only lone atoms in pure metals, with no halogen and only two on a lattice site. It added the interstitials' zero-point energies. For the deepest H's energy against the enthalpy of solution in the bulk, in 14 cases (H), rev-vdW-DF2 was off by a mean 0.11 eV (24% of their mean size), and by 21% in the changes between them, which met our mark. The first figure is 42% in RPBE, 52% in BEEF-vdW and 23% in r²SCAN+rVV10. For the face's state against the deepest, beside the enthalpy of segregation, in 15 cases (C, S, Si and H), rev-vdW-DF2 was off by a mean 0.29 eV (23% of their mean size), and by 56% in the changes between them, which missed our mark. The first figure is 25% in RPBE, 25% in BEEF-vdW and 30% in r²SCAN+rVV10. Those on a lattice site were off by 0.70 eV (50%) and 0.75 eV (79%), against measurements that we had marked beforehand as weak.", "In random samples, the differences between a case's states and tops moved by a mean 0.01 eV (1% of their mean size) and at most 0.10 eV, in 174 cases, with two more k-points each way in rev-vdW-DF2. Lone atoms' formation energies then moved by a mean 0.01 eV (1% of their mean size) and at most 0.14 eV, in 171 cases. The Bader charges' grid wasn't tested.", "Our DFT code, a second code with its own datasets, differed on the energies between states and tops by a mean 0.02 eV (1% of their mean size) and at most 0.14 eV, in 122 cases, and in r²SCAN+rVV10 by a mean 0.02 eV (1% of their mean size) and at most 0.15 eV, in 122 cases. It didn't repeat the formation energies.", "On lattice sites, a larger slab moved those differences in rev-vdW-DF2 by a mean 0.11 eV (13% of their mean size) and at most 0.53 eV, in 18 cases, and the formation energies by a mean 0.09 eV (5% of their mean size) and at most 0.59 eV, in 20 cases.", "Between the atoms, a larger slab moved those differences in rev-vdW-DF2 by a mean 0.08 eV (4% of their mean size) and at most 0.37 eV, in 9 cases, and the formation energies by a mean 0.05 eV (4% of their mean size) and at most 0.20 eV, in 9 cases.", "With three times the starts, on the same potential, 1 of 119 states and 1 of 15 tops were new or over 0.05 eV lower."], "sites": [{"site_under_the_outermost_atoms_Å": 0.7, "the_guest_lies": "in the site", "formation_energy_eV": {"rev-vdW-DF2": 0.31, "RPBE": 0.3, "BEEF-vdW": 0.33, "r²SCAN+rVV10": 0.4, "range": "0.10 eV, 30% of their mean size", "signs": "agree"}, "energy_over_that_at_4.1_Å_eV": {"rev-vdW-DF2": -1.43, "RPBE": -1.42, "BEEF-vdW": -1.51, "r²SCAN+rVV10": -1.57, "range": "0.15 eV, 10% of their mean size", "signs": "agree"}, "in_rev-vdW-DF2": {"move_off_the_site_Å": 0.24, "height_over_the_clean_face's_outermost_atoms_Å": -0.99, "nearest_neighbours_Å": {"Si": [2.43, 2.49, 2.63, 2.71, 2.72, 2.75, 2.78, 2.81]}, "bader_charge_e": -0.66, "largest_move_of_a_film_atom_Å": 0.78, "it_and_its_neighbours_Å": "Pd 0.00 0.00 -0.99; Si -1.25 -0.77 -2.93; Si 1.20 -1.96 -1.94; Si -0.15 2.18 -2.45; Si -2.36 -0.92 -0.03; Si 2.37 -0.90 -0.01; Si 0.97 2.48 -0.29; Si -2.47 1.17 -1.48; Si 2.53 1.10 -1.52"}}, {"site_under_the_outermost_atoms_Å": 1.2, "the_guest_lies": "in the site", "formation_energy_eV": {"rev-vdW-DF2": 0.46, "RPBE": 0.5, "BEEF-vdW": 0.56, "r²SCAN+rVV10": 0.67, "range": "0.21 eV, 38% of their mean size", "signs": "agree"}, "energy_over_that_at_4.1_Å_eV": {"rev-vdW-DF2": -1.27, "RPBE": -1.22, "BEEF-vdW": -1.29, "r²SCAN+rVV10": -1.31, "range": "0.09 eV, 7% of their mean size", "signs": "agree"}, "in_rev-vdW-DF2": {"move_off_the_site_Å": 0.26, "height_over_the_clean_face's_outermost_atoms_Å": -1.41, "nearest_neighbours_Å": {"Si": [2.48, 2.5, 2.58, 2.62, 2.68, 2.72, 2.74], "Nb": [3.03]}, "bader_charge_e": -0.68, "largest_move_of_a_film_atom_Å": 0.5, "it_and_its_neighbours_Å": "Pd 0.00 0.00 -1.41; Si 1.39 -0.95 -3.23; Si -1.10 -2.01 -2.40; Si -2.31 1.00 -1.98; Si -2.21 -1.00 -0.42; Si 0.10 2.21 -2.92; Si 2.52 0.93 -1.87; Si -1.05 2.07 0.04; Nb -1.13 0.20 -4.21"}}, {"site_under_the_outermost_atoms_Å": 3.3, "the_guest_lies": "in the site", "formation_energy_eV": {"rev-vdW-DF2": 1.35, "RPBE": 1.35, "BEEF-vdW": 1.47, "r²SCAN+rVV10": 1.55, "range": "0.20 eV, 14% of their mean size", "signs": "agree"}, "energy_over_that_at_4.1_Å_eV": {"rev-vdW-DF2": -0.38, "RPBE": -0.37, "BEEF-vdW": -0.38, "r²SCAN+rVV10": -0.42, "range": "0.05 eV, 13% of their mean size", "signs": "agree"}, "in_rev-vdW-DF2": {"move_off_the_site_Å": 0.19, "height_over_the_clean_face's_outermost_atoms_Å": -3.46, "nearest_neighbours_Å": {"Si": [2.51, 2.58, 2.59, 2.64, 2.66, 2.7, 2.86, 2.87, 3.04]}, "bader_charge_e": -0.64, "largest_move_of_a_film_atom_Å": 0.26, "it_and_its_neighbours_Å": "Pd 0.00 0.00 -3.46; Si -1.16 -0.84 -5.52; Si 1.17 -2.03 -4.54; Si 0.08 0.22 -0.88; Si 0.00 2.13 -5.02; Si -0.01 2.38 -2.28; Si -2.38 1.08 -4.14; Si 2.54 1.10 -4.16; Si 2.38 -1.17 -2.37; Si -2.55 -1.23 -2.37"}}, {"site_under_the_outermost_atoms_Å": 4.1, "the_guest_lies": "in the site", "formation_energy_eV": {"rev-vdW-DF2": 1.73, "RPBE": 1.72, "BEEF-vdW": 1.84, "r²SCAN+rVV10": 1.98, "range": "0.26 eV, 14% of their mean size", "signs": "agree"}, "in_rev-vdW-DF2": {"move_off_the_site_Å": 0.08, "height_over_the_clean_face's_outermost_atoms_Å": -4.19, "nearest_neighbours_Å": {"Si": [2.63, 2.63, 2.65, 2.67, 2.74, 2.76, 2.83, 2.85, 3.01, 3.07]}, "bader_charge_e": -0.56, "largest_move_of_a_film_atom_Å": 0.18, "it_and_its_neighbours_Å": "Pd 0.00 0.00 -4.19; Si 1.19 1.95 -2.89; Si 0.11 -0.34 -6.80; Si -0.05 -2.53 -4.97; Si -1.15 0.74 -1.90; Si 0.05 2.16 -5.89; Si 2.41 1.05 -5.02; Si -2.40 -1.18 -3.27; Si -2.50 1.10 -5.03; Si 2.58 -1.20 -3.21; Si 0.05 -2.34 -2.20"}}], "run_times": ["rev-vdW-DF2 single points on a crystal at several volumes in VASP, 3 runs (1 to 9 atoms): 374 to 774 s each on 16 vCPUs (AMD EPYC).", "RPBE single points on a crystal at several volumes in VASP, 3 runs (1 to 9 atoms): 25 to 153 s each on 16 vCPUs (AMD EPYC, Intel Xeon).", "BEEF-vdW single points on a crystal at several volumes in VASP, 3 runs (1 to 9 atoms): 225 to 795 s each on 16 vCPUs (AMD EPYC, Intel Xeon).", "r²SCAN+rVV10 single points on a crystal at several volumes in VASP, 3 runs (1 to 9 atoms): 84 to 637 s each on 16 vCPUs (AMD EPYC).", "a search with the learned potential PET-MAD, 5 runs (76 atoms): 50 to 72 s each on 16 vCPUs (AMD EPYC, Intel Xeon).", "rev-vdW-DF2 relaxation of a slab in VASP, with the learned potential PET-MAD choosing the steps, 8 runs (76 atoms): 683 to 1,198 s each on 16 vCPUs (AMD EPYC, Intel Xeon).", "rev-vdW-DF2 single point on a slab in VASP, with Bader's charges by critic2, 6 runs (76 atoms): 550 to 799 s each on 16 vCPUs (AMD EPYC, Intel Xeon).", "RPBE, BEEF-vdW and r²SCAN+rVV10 single points on a slab in VASP, 5 runs (76 atoms): 2,683 to 5,394 s each on 16 vCPUs (AMD EPYC, Intel Xeon).", "rev-vdW-DF2 test for spin in VASP, 5 runs (76 atoms): 903 to 4,877 s each on 16 vCPUs (AMD EPYC, Intel Xeon)."]}